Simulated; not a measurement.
{"formula": "CdCl2", "space_group": "R-3m", "property": "a first look at the phonon spectrum and its stability", "method": {"name": "harmonic phonons in a learned potential, starting from the crystal as relaxed in r²SCAN+rVV10", "program": "the learned potential PET-MAD", "settings": {"potential": "PET-MAD"}, "run_in": "PET-MAD", "by_quantity": ["standard entropy: PET-MAD, harmonic, on a structure that the potential relaxed and DFT didn't, at 298 K", "heat capacity: PET-MAD, harmonic, at constant volume, on a structure that the potential relaxed and DFT didn't, at 298 K", "highest phonon at Γ without LO–TO splitting: PET-MAD, harmonic, on a structure that the potential relaxed and DFT didn't"], "in_general": "The potential, and not DFT, relaxes the crystal. Force constants come from moving each atom in a supercell. A potential has no electric fields or spins, so the LO–TO splitting is missing. In PET-MAD, 14 of 217 non-magnetic crystals known at room temperature have imaginary modes, and nine in ten of the stable ones' entropies lie within 8% of measured ones (CRC Handbook; Robie and Hemingway, 1995). The potential gives the forces, and no DFT is run. Our own scripts relax the crystal, and find the force constants and frequencies at the calculated wavevectors. phonopy interpolates, and the scripts sum over its modes.", "caveats": ["The potential has no electric fields, so a polar insulator's LO–TO splitting is missing, and the top of its spectrum may be too low. PET-MAD learned no dispersion forces, so the low modes that move whole layers, chains or molecules are unsure."]}, "notes": ["Harmonic phonons in the learned potential PET-MAD, which learned r²SCAN, from moving each atom in a supercell at least 14 Å across. The potential itself relaxed the crystal, to 25.87 Å³ per atom, and every value here is for that structure, which DFT didn't relax. The potential has no electric fields, so a polar insulator's LO–TO splitting is missing, and the top of its spectrum may be too low. PET-MAD learned no dispersion forces, so the low modes that move whole layers, chains or molecules are unsure.", "Dispersion: every mode's frequency in cm⁻¹ along three lines from Γ, in the reciprocal axes of the conventional cell, up to the wave that doubles the primitive cell. A point with * is interpolated."], "values": {"has_no_imaginary_phonon_by_a_learned_potential": true, "lowest_optical_phonon_at_Γ_(negative_if_imaginary)_by_a_learned_potential_in_cm⁻¹": 126, "highest_phonon_at_Γ_without_the_LO_shift_by_a_learned_potential_in_cm⁻¹": 224, "lowest_phonon_among_the_waves_that_double_the_cell_(negative_if_imaginary)_by_a_learned_potential_in_cm⁻¹": 19, "most_imaginary_phonon_(negative_or_0_if_there_is_none)_by_a_learned_potential_in_cm⁻¹": 0, "top_of_the_phonon_spectrum_by_a_learned_potential_in_cm⁻¹": 237, "mean_phonon_frequency_by_a_learned_potential_in_cm⁻¹": 144, "ratio_of_the_lowest_phonon_gap's_upper_edge_to_its_lower_(1_if_there_is_no_gap)_by_a_learned_potential": 1, "zero-point_energy_by_a_learned_potential_in_meV_per_atom": 26.8, "vibrational_entropy_at_298_K_by_a_learned_potential_in_J/(K·mol_of_atoms)": 38.6, "harmonic_heat_capacity_at_298_K_by_a_learned_potential_in_J/(K·mol_of_atoms)": 23.8}, "structure": {"cell": {"a": 3.833, "c": 17.451}, "sites": [["Cd", "3a", 0, 0, 0], ["Cl", "6c", 0, 0, 0.2511]], "relaxed_in": "r²SCAN+rVV10", "starting_structure": "a measured one from the Crystallography Open Database"}, "notes_on_the_results": {"notes": ["Stability: no mode is imaginary at the wavevectors that were calculated, and the interpolation finds none between them, though it can miss a weak instability to a uniform strain.", "At Γ the optical modes are at 126 (×2), 153 (×2), 204 and 224 cm⁻¹. The whole spectrum's top is 237 cm⁻¹.", "On the zone's boundary, where a wave doubles the cell, the lowest mode at each point is 19 cm⁻¹ at q = (0, 0, 3/2), 43 cm⁻¹ at q = (0, 1/2, 1) and 47 cm⁻¹ at q = (1/2, 0, 1/2). The softest has 63% of its kinetic energy on Cd and 37% on Cl, and moves the atoms mostly perpendicular to c. Here q is in the reciprocal axes of the conventional cell.", "The spectrum has no gap wider than 6 cm⁻¹.", "The mean frequency is 144 cm⁻¹. By element it is 96 for Cd and 168 for Cl. At 298 K the root-mean-square displacement along one axis, averaged over all directions, is 0.157 Å for Cd and 0.150 Å for Cl.", "The zero-point energy is 26.8 meV per atom, and the vibrational free energy, with it, is −38 meV per atom at 298 K, −189 at 600 K and −447 at 1000 K. At 298 K the entropy is 38.6 and the heat capacity at constant volume 23.8 J/(K·mol of atoms), which is 95% of 3R. These leave out anharmonicity, thermal expansion and any part of the electrons or spins.", "Along (ζ, 0, 0), ζ = 0: 0 (×3), 126 (×2), 153 (×2), 204, 224; ζ = 3/8*: 44, 60, 104, 117, 170, 185, 191, 223, 233; ζ = 3/4: 32, 49, 80, 118, 167, 173, 200, 213, 219; ζ = 9/8*: 24, 27, 48, 120, 137, 159, 181, 214, 226; ζ = 3/2: 43, 66, 111, 114, 159, 188, 193, 226, 232.", "Along (ζ, ζ, 0), ζ = 0: as above; ζ = 1/6*: 37, 60, 89, 143, 145, 178, 200, 218, 226; ζ = 1/4: 45, 83, 100, 142, 155, 181, 213, 217, 223; ζ = 1/3*: 45, 93, 93, 150, 153, 181, 214, 219, 220; ζ = 1/2: 43, 66, 111, 114, 159, 188, 193, 226, 232.", "Along (0, 0, ζ), ζ = 0: as above; ζ = 3/8*: 11 (×2), 12, 125 (×2), 153 (×2), 207, 224; ζ = 3/4*: 17 (×2), 22, 124 (×2), 154 (×2), 213, 227; ζ = 9/8*: 19 (×2), 29, 124 (×2), 154 (×2), 217, 231; ζ = 3/2: 19 (×2), 32, 124 (×2), 154 (×2), 218, 233."]}, "run_times": {"this_calculation": ["The learned potential PET-MAD, relaxation, and finite-displacement phonons in a supercell (96 atoms, 18 displacements): 17 s on 4 vCPUs (Intel Xeon).", "phonopy, phonon spectrum and thermal properties from given force constants (3 atoms): 1 s on 4 vCPUs (Intel Xeon).", "phonopy, phonon dispersion from given force constants (3 atoms): 2 s on 4 vCPUs (Intel Xeon).", "Together these used 80 vCPU-seconds."]}}